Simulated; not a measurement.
{"reaction": "NH2Br → NH2 + Br", "what": "Loss of Br from bromoamine as a radical, in the gas", "about": "Each species is calculated as one uncharged molecule in vacuum, in its lowest form found, whatever its form in a real solid, liquid or vapour. Molecules are chosen to fill series, and some have never been made.", "series": ["Loss of Br from MH2Br as a radical, in the gas", "Loss of X from NH2X as a radical, in the gas", "Loss of Br from NBrₙH₃₋ₙ as a radical, in the gas"], "method": {"program": "Our DFT code, in Gaussian basis sets, with all electrons and scalar relativity (X2C).", "structures": "Shapes, conformers and spins were searched with the learned potential OrbMol-v2. The lowest few of each spin were then relaxed in PBE0-D3(BJ), which also gave the harmonic vibrations. That used x2c-TZVPPall on C and H, and the energies' basis on other atoms.", "energies": "Single points on those structures, each with a search for lower electronic states, in x2c-TZVPPall (quadruple zeta from K on) with added diffuse functions, and with no counterpoise correction. Open shells are unrestricted, and so is a singlet where that lowers it. Each species has the spin that is lowest in ωB97M-V, which is the main method. ωB97M(2) is a double hybrid.", "CCSD(T)": "On restricted Hartree–Fock orbitals, in x2c-TZVPPall, plus MP2's change on going to x2c-QZVPPall with added diffuse functions. Hf to Hg instead have cc-pwCVTZ-PP and cc-pwCVQZ-PP, with core potentials. The valence is correlated, with any shells just under it, and the rest is frozen. It isn't extrapolated to a complete basis.", "ωB97M-V in PySCF": "A repeat in a second code, PySCF, on the same structures, in def2-TZVPPD, which has core potentials beyond Kr and otherwise no relativity.", "thermal_terms": "An ideal gas at 1 bar, of rigid rotors with PBE0-D3(BJ)'s unscaled harmonic vibrations. The entropy of modes under about 100 cm⁻¹ is damped by Grimme's formula. Only one conformer counts, so entropies and free energies of floppy molecules are rough. All the methods share these terms, and the spin–orbit shift.", "charges_and_bond_orders": "Intrinsic charges and spin populations come from our DFT code's own form of intrinsic atomic orbitals, and bond orders are Wiberg–Mayer indices in similar orbitals.", "spin_orbit_coupling": "Only degenerate radicals' first-order lowering is counted, from their PBE0 orbitals, or for a free atom from our DFT code's built-in PBE atom."}, "check_against_measurements": "This reaction counts as unchecked, as the check had too few cases like it. On 36 measured main-group bond enthalpies (nearly all to H, halogens or alkyls, and none of them to Ga or In), ωB97M-V is off by a mean of 10 kJ/mol (3.1%), and passes the marks that were set beforehand.", "check_of_the_search": "Of 139 random reactions that were searched again, with 2.5 times the effort and other random starts, 0 of 263 species and 2 of 32 saddles came out over 4 kJ/mol lower. The largest fall in a barrier was 41 kJ/mol (13%). The reaction enthalpies moved by a mean of 0.1 kJ/mol (0.04%). That leaves out 1 whose repeat hadn't ended.", "products_less_reactants": {"enthalpy_at_298_K_kJ_per_mol": {"ωB97M-V": 207.6, "PBE0-D3(BJ)": 211.2, "r²SCAN-D4": 203.3, "ωB97M(2)": 214.9, "CCSD(T)": 208.7, "ωB97M-V in PySCF": 211.3}, "agreement": "The 6 values agree on its sign. They span 12 kJ/mol, or 6% of ωB97M-V's.", "its_parts_kJ_per_mol": {"ωB97M-V electronic energy": 235.4, "spin–orbit shift": -15.4, "PBE0-D3(BJ) zero-point energy": -18.0, "heating to 298 K": 5.7}, "PBE0-D3(BJ)_entropy_at_298_K_J_per_mol_K": 118, "ωB97M-V_Gibbs_energy_at_1_bar_kJ_per_mol": {"298 K": 172, "500 K": 148, "700 K": 123}, "D3(BJ)_dispersion's_part_of_PBE0's_value_kJ_per_mol": 3.0}, "the_broken_bond_in_PBE0-D3(BJ)": {"ligand": "Br", "distances_Å": {"N–Br": 1.885}, "bond_order": 1.0, "relaxed_force_constant_N_per_m": 278, "ligand's_intrinsic_charge_e": 0.07, "ligand's_Bader_charge_e": 0.09, "electronic_energy_to_part_the_unrelaxed_fragments_kJ_per_mol": 239, "their_relaxation_afterwards_kJ_per_mol": {"the rest": -1, "the ligand": 0}}, "ceilings_on_the_rate": {"method": "A rough ceiling, as no path was searched: the equilibrium constant, times the rate at which the two products would rejoin if every collision of hard spheres 5 Å across did so, and at most kT/h. A barrier to rejoining, a change of spin or the need to line up makes the real rate lower, perhaps by powers of ten. It's the forward rate alone, in the high-pressure limit, so a small molecule at a reactor's pressure can be far slower, and a surface far faster. The rates aren't checked against measurements, and an error of 10 kJ/mol changes one 8-fold at 300 °C. The methods share their entropies, whose error can be tenfold too, and isn't in the spread.", "200 °C": {"log10_of_the_rate_per_s": {"ωB97M-V": -6.7, "PBE0-D3(BJ)": -7.1, "r²SCAN-D4": -6.2, "ωB97M(2)": -7.5, "CCSD(T)": -6.8}, "spread_across_methods_in_powers_of_ten": 1.3, "in_ωB97M-V": {"set_by": "the products' parting", "ΔH_kJ_per_mol": 209, "log10_of_the_prefactor_of_exp(−ΔH/RT)_per_s": 16.4}}, "300 °C": {"log10_of_the_rate_per_s": {"ωB97M-V": -2.7, "PBE0-D3(BJ)": -3.0, "r²SCAN-D4": -2.3, "ωB97M(2)": -3.4, "CCSD(T)": -2.8}, "spread_across_methods_in_powers_of_ten": 1.1, "in_ωB97M-V": {"set_by": "the products' parting", "ΔH_kJ_per_mol": 210, "log10_of_the_prefactor_of_exp(−ΔH/RT)_per_s": 16.5}}, "400 °C": {"log10_of_the_rate_per_s": {"ωB97M-V": 0.1, "PBE0-D3(BJ)": -0.2, "r²SCAN-D4": 0.5, "ωB97M(2)": -0.4, "CCSD(T)": 0.0}, "spread_across_methods_in_powers_of_ten": 0.9, "in_ωB97M-V": {"set_by": "the products' parting", "ΔH_kJ_per_mol": 210, "log10_of_the_prefactor_of_exp(−ΔH/RT)_per_s": 16.5}}}, "species": [{"species": "NH2Br", "name": "bromoamine", "formula": "H2BrN", "spin": "singlet", "starts_relaxed": {"by the learned potential": 16, "by DFT, until clearly higher": 3}, "in_PBE0-D3(BJ)": {"bonds_to_the_centre": [{"ligand": "H", "count": 2, "distances_Å": {"N–H": 1.016}, "bond_order": 0.88, "relaxed_force_constant_N_per_m": 685, "ligand's_intrinsic_charge_e": 0.33}, {"ligand": "Br", "count": 1, "distances_Å": {"N–Br": 1.885}, "bond_order": 1.0, "relaxed_force_constant_N_per_m": 278, "ligand's_intrinsic_charge_e": 0.07}], "angles_degrees": {"Br–N–H": [104], "H–N–H": [106]}, "centre's_charge_e": {"intrinsic": -0.73, "Bader": -0.86}, "dipole_moment_D": 1.76, "highest_filled_level_eV": -7.35, "orbital_gap_eV": 5.93, "zero_point_energy_kJ_per_mol": 68.4, "entropy_at_298_K_J_per_mol_K": 252, "strongest_harmonic_infrared_bands_[cm⁻¹,km/mol]": [[620, 2], [1020, 53], [1582, 20], [3494, 12], [3591, 20]], "atoms_Å": "N 0.000 0.000 0.000; H -0.538 -0.861 0.012; H -0.685 0.751 0.008; Br 0.765 0.075 1.721"}}, {"species": "NH2", "name": "nitrogen dihydride", "formula": "H2N", "spin": "doublet", "⟨S²⟩_in_ωB97M-V": 0.753, "starts_relaxed": {"by the learned potential": 8, "by DFT, until clearly higher": 3}, "in_PBE0-D3(BJ)": {"bonds_to_the_centre": [{"ligand": "H", "count": 2, "distances_Å": {"N–H": 1.026}, "bond_order": 0.9, "relaxed_force_constant_N_per_m": 651, "ligand's_intrinsic_charge_e": 0.31}], "angles_degrees": {"H–N–H": [103]}, "centre's_charge_e": {"intrinsic": -0.61, "Bader": -0.68}, "centre's_intrinsic_spin_population": 1.05, "dipole_moment_D": 1.78, "highest_filled_level_eV": -8.77, "orbital_gap_eV": 5.95, "zero_point_energy_kJ_per_mol": 50.4, "entropy_at_298_K_J_per_mol_K": 195, "strongest_harmonic_infrared_bands_[cm⁻¹,km/mol]": [[1532, 30], [3400, 10]], "atoms_Å": "N 0.000 0.000 0.000; H -0.772 -0.416 -0.532; H -0.395 0.889 0.326"}}, {"species": "Br", "name": "bromine atom", "formula": "Br", "smiles": "[Br]", "spin": "doublet", "⟨S²⟩_in_ωB97M-V": 0.752}], "run_times": ["search over shapes, conformers and spins, with the learned potential OrbMol-v2, 2 runs (3 to 4 atoms): 14 to 18 s each on 4 vCPUs (AMD EPYC).", "PBE0-D3(BJ) relaxations and vibrations, in our DFT code, 3 runs (1 to 4 atoms): 7 to 63 s each on 4 vCPUs (AMD EPYC, Intel Xeon).", "single points in four functionals, with PBE0's charges and bond orders, in our DFT code, 3 runs (1 to 4 atoms): 12 to 24 s each on 4 vCPUs (AMD EPYC, Intel Xeon).", "CCSD(T) in a triple-zeta basis, and MP2 in a quadruple-zeta one, in our DFT code, 3 runs (1 to 4 atoms): 4 to 13 s each on 4 vCPUs (AMD EPYC).", "PBE0-D3(BJ) single points of the two unrelaxed fragments, in our DFT code (3 atoms): 8 s on 4 vCPUs (AMD EPYC)."]}